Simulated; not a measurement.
{"property": "adsorption energy", "adsorbate": "Cl", "adsorbate_name": "chlorine atom", "adsorbate_formula": "Cl", "surface": "bare RuAl(110)", "series": ["Adsorption of Cl on bare silicides and aluminides, changing the compound"], "definition": "The energy of the slab with one adsorbate, less those of the relaxed clean slab and the free adsorbate, so that a negative one means binding. It has no zero-point, thermal or spin–orbit term.", "method": "Plane-wave PAW DFT, with a dipole correction and Gaussian smearing of 0.2 eV, extrapolated to none. r²SCAN+rVV10 relaxed the slabs at a cutoff of 570 eV with a shifted 2×2 mesh, and their energies are single points with a Γ-centred 3×3 mesh. rev-vdW-DF2, vdW-DF2 and RPBE each relaxed the lowest structure and its references again, with no search of its own (so a looser form may be lower in it) and with the slab scaled to its own lattice, at 510 eV (570 for vdW-DF2). The free adsorbate is in a box, at Γ with 0.01 eV of smearing. The DFT code's cutoffs are the middle of a smooth edge, and its single points have its search for lower electronic states. The slab's runs have no spin, though r²SCAN+rVV10 would lower the clean one's free energy at this smearing by 0.04 eV by making it magnetic, which is probably an artefact.", "slab": "The slab was cut from the bulk crystal, with 4 atomic layers. The lowest 2 are held at the bulk's places. Its cell has 32 Ru and 32 Al, and one adsorbate on one side, which is 1.00 per nm².", "search": "The learned potential PET-MAD with D3 and another learned potential proposed poses from 128 starts and 8 further moves. DFT took a few steps in 7 trials, and went on to relax 3. The search didn't look for reactions with the surface or for sites beneath it, which may lie lower. Starts were put in contact, so a barrier may lie between the gas and a structure here.", "known_errors": "Against 21 measured energies of atoms, CH₃, CO and NO on late transition metals, most at a higher coverage than ours, r²SCAN+rVV10 failed our check. It missed them by 0.55 eV on average (23% of their mean), always binding too strongly, and changes between like cases by 0.14 eV (38%). The other methods' errors in the energies were 20% in rev-vdW-DF2, 8% in vdW-DF2 and 8% in RPBE. For CO and NO alone r²SCAN+rVV10's error was 51%, and it put CO on another site on 4 of 5 metals where it is measured on top. None of those adsorbates had Cl. Against the RPA on its own structures, on Cu, Ru, Mo and TiN, r²SCAN+rVV10 bound molecules more strongly by 0.42 eV on average (44%, in 38 cases), and atoms and radicals by 0.45 eV (12%, in 17). rev-vdW-DF2 did so by 21% and 13%. In 70 random cases, two searches that were at least as thorough as this one differed by over 0.05 eV in five (by up to 1.2 eV, or about 50%), and in a sixth only one of them found a minimum with the molecule whole. So a lower structure is missed in a few per cent or more. In 25 cases, 1.3 to 2 times the area moved the energy by 0.02 eV on average (1%), and 0.19 at most. On ten metallic faces two more held layers moved CO's and O's energies by 0.06 eV on average (2%), and by 0.13 at most.", "adsorption_energy_eV": {"r²SCAN+rVV10": -3.8, "rev-vdW-DF2": -3.7, "vdW-DF2": -3.15, "RPBE": -3.17}, "the_same_from_half_of_Cl2_eV": {"r²SCAN+rVV10": -2.49, "rev-vdW-DF2": -2.28, "vdW-DF2": -2.01, "RPBE": -1.87}, "in_r²SCAN+rVV10": {"geometry": {"about": "A bond here is a distance within 0.4 Å of the sum of two covalent radii, or 0.3 Å with H.", "binding": "It is bonded to 1 Al and 2 Ru of the surface, in a hollow with no atom of the next layer beneath it.", "bonds_to_the_surface": {"adsorbate Cl to surface Ru": {"ang": [2.47, 2.48], "bond_index_ICOBI": [0.26, 0.26]}, "adsorbate Cl to surface Al": {"ang": [2.42], "bond_index_ICOBI": [0.44]}}, "height_of_its_lowest_Cl_over_the_outermost_Al_and_Ru_ang": 1.91, "largest_move_in_the_slab_but_for_H_ang": {"Al": 0.1}, "shortest_distance_to_its_periodic_images_ang": 10.31}, "parts_of_the_energy_eV": {"straining_the_slab": 0.1, "joining_the_two_in_those_shapes": -3.9}, "rVV10's_term_within_the_whole_eV": -0.16, "bader_charges_e": {"net_on_the_adsorbate's_atoms": -0.66, "at_its_closest_bonds_before_and_after": {"surface Ru": [-1.84, -1.56], "surface Al": [1.72, 1.97]}}, "work_function_clean_and_covered_eV": [4.82, 4.89], "d_band_centre_of_the_clean_site_from_the_fermi_level_eV": {"Ru": -0.92}, "moments_muB": {"free_adsorbate": 1.0, "clean_slab": 0.0, "slab_with_the_adsorbate": 0.0, "of_which_on_the_adsorbate_by_hirshfeld": 0.0}, "vibrations": {"about": "Harmonic and unscaled. The slab is fixed but for atoms bonded to the adsorbate (unless 6.5 or more times as heavy as their partner), so some modes are partly the slab's. The zero-point change is with all of it fixed. The adsorbed list has only modes with over 12% of their kinetic energy on the adsorbate. Modes against the surface are rough, and those under 100 cm⁻¹ aren't listed.", "adsorbed_per_cm": [329], "change_of_zero_point_energy_on_adsorption_eV": 0.03}, "other_relaxed_structures": [{"binding": "It is bonded to 2 Ru of the surface.", "closest_bonds": ["adsorbate Cl to surface Ru, 2.41 Å", "adsorbate Cl to surface Ru, 2.41 Å"], "energy_from_the_same_zero_eV": -3.78}, {"binding": "It is bonded to 2 Al and 2 Ru of the surface.", "closest_bonds": ["adsorbate Cl to surface Al, 2.45 Å", "adsorbate Cl to surface Al, 2.45 Å"], "energy_from_the_same_zero_eV": -3.6}], "structure": {"about": "In Å, from the slab's nearest atom, with z along the outward normal.", "cell_ang": [[11.907, 0.0, 0.0], [-5.954, 8.42, 0.0], [0.0, 0.0, 23.0]], "adsorbate": ["Cl 0.00 1.47 1.92"], "nearest_atoms_of_the_slab": ["Al 0.00 0.00 0.00", "Ru -1.48 2.23 0.09", "Ru 1.48 2.23 0.09", "Al 0.00 4.36 -0.03", "Al -2.97 0.09 0.00", "Al 2.97 0.09 0.00", "Al 0.00 2.21 -2.04", "Ru -1.50 -2.05 0.00", "Ru 1.50 -2.05 0.00", "Ru -1.48 0.10 -2.08"]}}, "as_the_other_functionals_relaxed_it": {"rev-vdW-DF2": {"lattice_longer_by_percent": 0.5, "bond_from_its_Cl_to_Ru_ang": 2.5}, "vdW-DF2": {"lattice_longer_by_percent": 2.7, "bond_from_its_Cl_to_Al_ang": 2.41}, "RPBE": {"lattice_longer_by_percent": 1.5, "bond_from_its_Cl_to_Ru_ang": 2.54}}, "orbital_levels_from_the_vacuum_eV": {"about": "An empty level within 1.2 eV of the vacuum is left out.", "r²SCAN+rVV10": {"free_adsorbate": {"highest_filled": -8.41, "lowest_empty": -7.13}}}, "runs_below": "They are those on the slab with its adsorbate, and any that ran out of memory. The references' had like inputs, and are left out with their warnings. The first steps were stopped after six on purpose, which the DFT code can call a failure.", "run_times": ["relaxations with a learned potential, and not DFT (65 atoms): 4 s on one shared H100.", "search for poses with the learned potential PET-MAD-S 1.6.0 and D3 (65 atoms): 129 s on 16 vCPUs (Intel Xeon).", "r²SCAN+rVV10 first steps from several poses in the DFT code, 2 runs (65 atoms): 302 to 314 s each on 8 vCPUs (AMD EPYC).", "r²SCAN+rVV10 forces at displaced structures, for vibrations, in the DFT code, 2 runs (65 atoms): 950 to 1,183 s each on 8 vCPUs (AMD EPYC, Intel Xeon).", "r²SCAN+rVV10 single point, 3 runs (65 atoms): 227 to 477 s each on 8 vCPUs (AMD EPYC).", "rev-vdW-DF2 relaxation (65 atoms): 63 s on 8 vCPUs (AMD EPYC).", "rev-vdW-DF2 single point (65 atoms): 51 s on 8 vCPUs (AMD EPYC).", "vdW-DF2 relaxation (65 atoms): 87 s on 8 vCPUs (AMD EPYC).", "vdW-DF2 single point (65 atoms): 72 s on 8 vCPUs (AMD EPYC).", "RPBE relaxation (65 atoms): 39 s on 8 vCPUs (AMD EPYC).", "RPBE single point (65 atoms): 51 s on 8 vCPUs (AMD EPYC)."]}